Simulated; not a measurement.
{"material": "P6₃/mmc Mg(0001) on Fm-3m ScAs(100)", "family": "joints between two conductors", "design": {"substrate": "ScAs", "film": "Mg", "fit": 1}, "method": "One abrupt interface between two stoichiometric slabs in vacuum, at 0 K, with the film strained to the substrate. Indices are on the axes of each space group's standard setting. Each crystal was relaxed beforehand in r²SCAN+rVV10 in VASP. The learned potential PET-MAD ranked its faces and endings, and with D3 chose the arrangement, and but for magnetic metals and some other magnets set the film's thinning and inner displacements and each slab's far face, which DFT holds as they are. r²SCAN+rVV10 in our DFT code (PAW, 480 eV, dipole correction) relaxed up to 6 Å on each side of the interface, and the same atoms of each slab alone, for up to three pairs of endings. The values are those of the pair with the highest work of separation less the cost of its two cuts, which is the potential's less what the bare slabs gain in DFT.", "check_against_measurements": {"summary": "The works were compared with published values for 30 pairs. The 6 pairs of solid elements, whose values rest on estimated surface energies, were 0.27 J/m² off (root mean square), but the 24 of a metal on a carbide, nitride or boride, mostly measured as liquid drops and then raised by 28% (the median by which the solid metals' calculated surface energies exceed their liquids' measured surface tensions), were 1.3 J/m² too high on average, and their differences hardly beat predicting none (1.15 against 1.26 J/m²). The work functions of 41 faces, nearly all of elements, were 0.31 eV off, and 0.11 eV too low on average. Works between other compounds, and the distance, are unchecked. About a fifth of the library was added after this comparison: most of its magnets, ordered alloys and semimetals, every crystal of over 24 atoms, and those with Pr, Nd or a noble gas.", "properties": {"work of separation": {"bar": "missed, with an error in a change of 1.18 J/m², against a bar of 0.45 and 1.44 for predicting no change", "least_change_taken_as_resolved": "1.45 J/m²"}, "contact potential": {"bar": "missed, with an error in a change of 0.41 eV, against a bar of 0.30 and 0.82 for predicting no change", "least_change_taken_as_resolved": "0.45 eV"}}}, "warnings": ["Nothing tests how far the two crystals would react in time, or whether this interface could be grown. Other faces, endings or oxygen contents can give very different values."], "caution": "Some of these results are doubtful; see the notes after them.", "substrate": {"formula": "ScAs", "space_group": "Fm-3m", "lattice_lengths_A": [5.47, 5.47, 5.47], "face": "(100)", "cells_in_the_ending": 1, "outer_planes_before_relaxing": "ScAs, ScAs at 2.7 Å", "on_the_relaxed_bare_face": "each element's outermost atom lies at a depth of 0.0 Å for As and 0.2 Å for Sc", "bare_work_function_eV": 4.35}, "film": {"formula": "Mg", "space_group": "P6_3/mmc", "lattice_lengths_A": [3.142, 3.142, 5.236], "face": "(0001)", "cells_in_the_ending": 1, "outer_planes_before_relaxing": "Mg, Mg at 2.6 Å", "note": "The lattice lengths are the unstrained crystal's, and the bare levels the strained film's.", "bare_work_function_eV": 3.87}, "fit": "14 cells of Mg(0001) on 8 of ScAs(100), with [1-100] along [001], in 119.7 Å² and 150 atoms; the film is strained by +0.5% and −0.5% in the plane and +0.1% along its normal", "values": {"work_of_separation_J_per_m2": 1.11, "shortest_distance_across_A": 2.76, "contact_potential_eV": -0.49}, "standard_errors": {}, "definitions": {"work_of_separation_J_per_m2": "The energy to part the interface into two relaxed slabs, with the film still strained.", "shortest_distance_across_A": "The shortest distance between an atom of the substrate and one of the film.", "contact_potential_eV": "The film's work function less the substrate's, on the bare faces that join."}, "search": ["the learned potential PET-MAD, with D3's dispersion, relaxed 32 placings, and has a work of separation of 1.29 J/m² for this one", "ScAs ends, before relaxing and in one cell of its face, in ScAs, ScAs at 2.7 Å", "Mg ends, before relaxing and in one cell of its face, in Mg, Mg at 2.6 Å"], "other_endings": [], "bonding": "shortest distance across 2.76 Å (Mg–As, the film's atom first); contacts within 1.17 times their covalent radii and 0.7 Å of both atoms' shortest: Mg–As 13.4 per nm² at 2.76–3.01 Å, Mg–Sc 16.7 per nm² at 3.11–3.40 Å", "structure": {"cell_A": [[3.868, 3.868, 0.0], [-15.472, 15.472, 0.0], [0.0, 0.0, 38.4]], "symbols": "Sc As Sc As Sc As Sc As Sc As Sc As Sc As Sc As Sc As Sc As Sc As Sc As Sc As Sc As Sc As Sc As Sc As Sc As Sc As Sc As Sc As Sc As Sc As Sc As Sc As Sc As Sc As Sc As Sc As Sc As Sc As Sc As Sc As Sc As Sc As Sc As Sc As Sc As Sc As Sc As Mg Mg Mg Mg Mg Mg Mg Mg Mg Mg Mg Mg Mg Mg Mg Mg Mg Mg Mg Mg Mg Mg Mg Mg Mg Mg Mg Mg Mg Mg Mg Mg Mg Mg Mg Mg Mg Mg Mg Mg Mg Mg Mg Mg Mg Mg Mg Mg Mg Mg Mg Mg Mg Mg Mg Mg Mg Mg Mg Mg Mg Mg Mg Mg Mg Mg Mg Mg Mg Mg", "substrate_atoms": 80, "positions_from_the_learned_potential_A": [[-11.61, 11.61, 7.45], [-9.67, 13.54, 7.27], [-9.67, 13.54, 10.07], [-7.74, 15.47, 10.09], [-7.74, 15.47, 12.81], [-9.67, 13.54, 12.81], [-9.67, 13.54, 15.53], [-11.6, 11.6, 15.51], [-7.73, 15.47, 18.1], [-9.67, 13.52, 18.48], [-11.61, 15.48, 7.45], [-13.54, 13.54, 7.27], [-13.54, 13.54, 10.07], [-11.61, 15.47, 10.09], [-11.6, 15.47, 12.81], [-9.67, 17.41, 12.81], [-9.67, 17.4, 15.53], [-11.6, 15.47, 15.5], [-11.61, 15.47, 18.09], [-13.53, 13.55, 18.44], [-7.74, 7.74, 7.45], [-5.8, 9.67, 7.27], [-5.8, 9.67, 10.07], [-3.87, 11.61, 10.09], [-7.74, 7.74, 12.81], [-5.8, 9.67, 12.81], [-5.8, 9.67, 15.52], [-3.87, 11.6, 15.5], [-3.88, 11.61, 18.08], [-5.8, 9.67, 18.4], [-7.74, 11.61, 7.45], [-9.67, 9.67, 7.27], [-9.67, 9.67, 10.07], [-7.74, 11.61, 10.09], [-7.74, 11.6, 12.81], [-5.8, 13.54, 12.81], [-5.8, 13.54, 15.52], [-7.74, 11.6, 15.5], [-7.73, 11.58, 18.08], [-9.67, 9.67, 18.4], [-3.87, 3.87, 7.45], [-1.93, 5.8, 7.27], [-1.93, 5.8, 10.07], [-0.0, 7.74, 10.09], [-3.87, 3.87, 12.81], [-1.93, 5.8, 12.81], [-1.94, 5.8, 15.53], [-0.0, 7.74, 15.5], [-0.0, 7.73, 18.09], [-1.92, 5.8, 18.44], [-3.87, 7.74, 7.45], [-5.8, 5.8, 7.27], [-5.8, 5.8, 10.07], [-3.87, 7.74, 10.09], [-3.87, 7.74, 12.81], [-1.93, 9.67, 12.81], [-1.93, 9.67, 15.53], [-3.87, 7.73, 15.51], [-3.87, 7.73, 18.1], [-1.95, 9.67, 18.48], [-0.0, 0.0, 7.45], [1.94, 1.94, 7.27], [1.93, 1.94, 10.07], [3.87, 3.87, 10.09], [0.0, 0.0, 12.81], [1.93, 1.93, 12.81], [-13.53, 17.4, 15.52], [-15.47, 15.47, 15.5], [3.87, 3.87, 18.09], [1.93, 1.93, 18.42], [-0.0, 3.87, 7.45], [-1.93, 1.94, 7.27], [-1.93, 1.94, 10.07], [-0.0, 3.87, 10.09], [0.0, 3.87, 12.81], [1.93, 5.8, 12.81], [-1.93, 1.93, 15.52], [0.0, 3.87, 15.5], [0.0, 3.87, 18.09], [-1.93, 1.93, 18.42], [-1.9, 7.76, 31.13], [-0.15, 7.3, 28.51], [-1.9, 7.76, 25.92], [-0.16, 7.31, 23.32], [-1.92, 7.75, 20.69], [-4.12, 9.97, 31.13], [-2.36, 9.51, 28.51], [-4.11, 9.97, 25.92], [-2.35, 9.5, 23.35], [-4.09, 9.88, 20.71], [-4.94, 6.93, 31.13], [-3.19, 6.47, 28.51], [-4.94, 6.93, 25.92], [-3.16, 6.48, 23.36], [-4.99, 6.92, 20.91], [-6.33, 12.18, 31.13], [-4.57, 11.72, 28.51], [-6.32, 12.18, 25.92], [-4.53, 11.72, 23.31], [-6.23, 12.17, 20.78], [-7.15, 9.14, 31.13], [-5.4, 8.69, 28.51], [-7.15, 9.14, 25.92], [-5.4, 8.73, 23.35], [-7.17, 9.24, 20.77], [-8.54, 14.39, 31.13], [-6.78, 13.93, 28.51], [-8.53, 14.39, 25.92], [-6.74, 13.93, 23.36], [-8.55, 14.34, 20.91], [-9.36, 11.35, 31.13], [-7.61, 10.9, 28.51], [-9.36, 11.35, 25.92], [-7.61, 10.93, 23.31], [-9.45, 11.38, 20.71], [-10.75, 16.6, 31.13], [-8.99, 16.14, 28.51], [-10.74, 16.6, 25.92], [-8.99, 16.17, 23.36], [-10.75, 16.64, 20.86], [-11.58, 13.56, 31.13], [-9.82, 13.11, 28.51], [-11.57, 13.56, 25.92], [-9.83, 13.11, 23.35], [-11.59, 13.55, 20.69], [2.52, 3.34, 31.13], [-11.2, 18.36, 28.51], [2.52, 3.34, 25.92], [-11.2, 18.38, 23.34], [2.4, 3.34, 20.81], [-13.79, 15.77, 31.13], [-12.03, 15.32, 28.51], [-13.78, 15.77, 25.92], [-12.02, 15.31, 23.32], [-13.73, 15.73, 20.72], [0.31, 5.55, 31.13], [2.06, 5.09, 28.51], [0.31, 5.55, 25.92], [2.05, 5.12, 23.35], [0.27, 5.61, 20.71], [-0.52, 2.51, 31.13], [1.23, 2.05, 28.51], [-0.52, 2.51, 25.92], [1.26, 2.04, 23.35], [-0.51, 2.38, 20.8], [-2.73, 4.72, 31.13], [-0.98, 4.26, 28.51], [-2.73, 4.72, 25.92], [-0.95, 4.26, 23.33], [-2.69, 4.71, 20.86]], "relaxed_positions_A": [[-11.61, 11.61, 7.45], [-9.67, 13.54, 7.27], [-9.67, 13.54, 10.07], [-7.74, 15.47, 10.09], [-7.74, 15.47, 12.81], [-9.67, 13.54, 12.81], [-9.67, 13.53, 15.52], [-11.6, 11.6, 15.52], [-7.74, 15.47, 18.11], [-9.67, 13.53, 18.47], [-11.61, 15.48, 7.45], [-13.54, 13.54, 7.27], [-13.54, 13.54, 10.07], [-11.61, 15.47, 10.09], [-11.6, 15.47, 12.81], [-9.67, 17.41, 12.81], [-9.67, 17.4, 15.52], [-11.61, 15.47, 15.51], [-11.62, 15.47, 18.1], [-13.54, 13.53, 18.43], [-7.74, 7.74, 7.45], [-5.8, 9.67, 7.27], [-5.8, 9.67, 10.07], [-3.87, 11.61, 10.09], [-7.74, 7.74, 12.81], [-5.8, 9.67, 12.81], [-5.8, 9.67, 15.52], [-3.87, 11.6, 15.51], [-3.88, 11.61, 18.09], [-5.81, 9.67, 18.41], [-7.74, 11.61, 7.45], [-9.67, 9.67, 7.27], [-9.67, 9.67, 10.07], [-7.74, 11.61, 10.09], [-7.74, 11.6, 12.81], [-5.8, 13.54, 12.81], [-5.8, 13.54, 15.52], [-7.74, 11.6, 15.51], [-7.73, 11.59, 18.09], [-9.67, 9.66, 18.41], [-3.87, 3.87, 7.45], [-1.93, 5.8, 7.27], [-1.93, 5.8, 10.07], [-0.0, 7.74, 10.09], [-3.87, 3.87, 12.81], [-1.93, 5.8, 12.81], [-1.93, 5.8, 15.52], [-0.0, 7.73, 15.51], [-0.0, 7.72, 18.1], [-1.94, 5.79, 18.43], [-3.87, 7.74, 7.45], [-5.8, 5.8, 7.27], [-5.8, 5.8, 10.07], [-3.87, 7.74, 10.09], [-3.87, 7.74, 12.81], [-1.93, 9.67, 12.81], [-1.94, 9.67, 15.52], [-3.87, 7.74, 15.52], [-3.87, 7.73, 18.11], [-1.94, 9.67, 18.48], [-0.0, 0.0, 7.45], [1.94, 1.94, 7.27], [1.93, 1.94, 10.07], [3.87, 3.87, 10.09], [0.0, 0.0, 12.81], [1.93, 1.93, 12.81], [-13.54, 17.4, 15.52], [-15.47, 15.47, 15.51], [3.87, 3.86, 18.1], [1.94, 1.93, 18.43], [-0.0, 3.87, 7.45], [-1.93, 1.94, 7.27], [-1.93, 1.94, 10.07], [-0.0, 3.87, 10.09], [0.0, 3.87, 12.81], [1.93, 5.8, 12.81], [-1.93, 1.93, 15.52], [0.0, 3.87, 15.51], [-0.0, 3.87, 18.1], [-1.93, 1.93, 18.42], [-1.9, 7.77, 31.16], [-0.14, 7.31, 28.55], [-1.89, 7.77, 25.95], [-0.15, 7.31, 23.36], [-1.92, 7.75, 20.71], [-4.11, 9.98, 31.16], [-2.35, 9.52, 28.55], [-4.11, 9.98, 25.95], [-2.34, 9.51, 23.38], [-4.09, 9.88, 20.73], [-4.94, 6.94, 31.16], [-3.18, 6.48, 28.55], [-4.93, 6.94, 25.95], [-3.15, 6.48, 23.38], [-4.99, 6.93, 20.91], [-6.32, 12.19, 31.16], [-4.56, 11.73, 28.55], [-6.32, 12.19, 25.95], [-4.54, 11.73, 23.35], [-6.24, 12.16, 20.79], [-7.15, 9.15, 31.16], [-5.39, 8.69, 28.55], [-7.14, 9.15, 25.95], [-5.39, 8.73, 23.38], [-7.18, 9.22, 20.79], [-8.53, 14.4, 31.16], [-6.77, 13.94, 28.55], [-8.53, 14.4, 25.95], [-6.73, 13.94, 23.38], [-8.54, 14.34, 20.9], [-9.36, 11.36, 31.16], [-7.6, 10.9, 28.55], [-9.35, 11.36, 25.95], [-7.6, 10.93, 23.35], [-9.45, 11.37, 20.74], [-10.74, 16.61, 31.16], [-8.98, 16.15, 28.55], [-10.74, 16.61, 25.95], [-8.98, 16.18, 23.38], [-10.76, 16.64, 20.86], [-11.57, 13.57, 31.16], [-9.81, 13.11, 28.55], [-11.56, 13.57, 25.95], [-9.82, 13.12, 23.38], [-11.59, 13.54, 20.71], [2.52, 3.34, 31.16], [-11.19, 18.36, 28.55], [2.53, 3.35, 25.95], [-11.19, 18.38, 23.36], [2.41, 3.35, 20.82], [-13.78, 15.78, 31.16], [-12.02, 15.32, 28.55], [-13.78, 15.78, 25.95], [-12.02, 15.31, 23.36], [-13.73, 15.73, 20.73], [0.31, 5.55, 31.16], [2.07, 5.1, 28.55], [0.32, 5.56, 25.95], [2.06, 5.13, 23.38], [0.27, 5.6, 20.73], [-0.52, 2.52, 31.16], [1.24, 2.06, 28.55], [-0.51, 2.52, 25.95], [1.27, 2.05, 23.38], [-0.51, 2.39, 20.82], [-2.73, 4.73, 31.16], [-0.97, 4.27, 28.55], [-2.72, 4.73, 25.95], [-0.95, 4.27, 23.36], [-2.7, 4.71, 20.86]], "largest_force_eV_per_A": 0.018}, "notes_on_the_results": {"warnings": ["ScAs has few states at its Fermi level, which its faces, strain or doping can therefore move, and it's calculated without spin–orbit coupling."]}, "run_times": ["structure search with the learned potential PET-MAD and D3 (150 atoms): 93 s on 16 vCPUs (AMD EPYC).", "r²SCAN+rVV10 relaxation of a slab in our DFT code, 3 runs (70 to 150 atoms): 57 to 366 s each on 16 vCPUs (AMD EPYC).", "r²SCAN+rVV10 single point of a slab in our DFT code, 2 runs (80 to 150 atoms): 256 to 515 s each on 60 vCPUs (AMD EPYC, Intel Xeon).", "r²SCAN+rVV10 single point of a slab in our DFT code (70 atoms): 116 s on 16 vCPUs (AMD EPYC)."]}